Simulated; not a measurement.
{"material": "amorphous Zn₃₃Ga₃₀In₂₃Al₁₄ oxide", "nominal_atomic_percent": {"Al": 6.0, "Ga": 12.85, "In": 9.85, "O": 57.17, "Zn": 14.13}, "how_its_cells_were_made": "The learned potential PET-MAD-S 1.6 cooled 6 melts of about 99 atoms (starting temperature 3000 to 3700 K) at 65 to 82 K/ps, with its pressure corrected to DFT's, to 45% of their starting temperature, and then to 300 K in a few ps. VASP, in r²SCAN+rVV10 without spin, then relaxed each glass's atoms and volume at 0 K. Springs kept the hot anions from pairing. So fast a quench leaves more disorder than a real glass has, and the composition may really crystallise or unmix.", "cell": "Number 2 of 6. One cell's values scatter about the glass's.", "atoms_in_the_cell": {"Al": 6, "Ga": 13, "In": 9, "O": 56, "Zn": 14}, "structure": {"method": "A learned potential's quench, last relaxed in r²SCAN+rVV10 by our DFT code.", "cubic_cell_side_angstrom": 10.753, "positions_angstrom": {"Al": [[4.04, 3.47, 7.41], [2.56, 7.25, 10.52], [2.14, 9.48, 8.17], [10.12, 2.12, 9.83], [7.61, 0.78, 10.08], [2.04, 2.46, 5.27]], "Ga": [[4.22, 8.45, 2.32], [6.62, 4.59, 6.92], [4.81, 3.42, 1.81], [6.83, 9.66, 1.53], [10.45, 0.69, 6.98], [8.49, 6.69, 5.49], [10.47, 0.08, 1.74], [0.05, 5.19, 10.17], [3.11, 7.42, 6.21], [9.51, 4.7, 3.23], [1.67, 4.65, 7.16], [0.06, 6.89, 7.63], [0.76, 6.89, 4.4]], "In": [[9.47, 3.75, 6.83], [10.4, 9.53, 9.81], [7.93, 4.11, 0.5], [8.03, 7.04, 9.87], [2.44, 3.54, 10.44], [5.16, 9.03, 9.69], [4.57, 5.77, 4.32], [2.04, 10.2, 4.54], [7.72, 9.45, 7.45]], "O": [[9.09, 3.5, 4.65], [9.64, 7.88, 8.61], [7.44, 8.05, 0.86], [8.84, 0.15, 6.2], [6.71, 8.13, 8.67], [2.69, 7.85, 1.45], [2.36, 9.07, 6.44], [2.61, 3.74, 8.41], [10.22, 2.15, 8.06], [1.76, 5.69, 10.61], [7.07, 9.3, 3.33], [4.38, 1.7, 2.24], [0.77, 1.03, 5.5], [5.35, 7.12, 2.92], [6.11, 4.7, 5.14], [1.93, 6.5, 7.36], [2.8, 1.5, 10.5], [2.54, 6.51, 4.67], [10.27, 9.08, 1.1], [4.43, 3.94, 0.08], [7.51, 2.95, 6.98], [8.37, 2.39, 10.09], [0.68, 3.66, 6.02], [6.62, 3.59, 2.13], [5.08, 4.82, 7.82], [3.72, 10.1, 8.52], [10.68, 5.13, 8.26], [0.67, 8.64, 3.95], [4.87, 7.32, 5.83], [3.17, 3.76, 5.9], [4.04, 9.61, 3.79], [1.48, 2.69, 3.58], [3.33, 1.07, 5.23], [0.62, 10.33, 8.08], [7.69, 0.43, 1.07], [10.35, 6.74, 5.83], [0.34, 3.41, 10.5], [0.38, 5.57, 3.16], [9.48, 0.61, 3.2], [8.39, 6.14, 3.7], [5.03, 9.51, 1.04], [8.62, 10.47, 9.09], [6.72, 1.5, 4.16], [4.73, 1.95, 7.73], [6.02, 0.27, 9.64], [6.06, 10.35, 6.31], [1.63, 8.41, 9.52], [7.88, 8.37, 5.63], [9.22, 3.37, 2.01], [9.34, 5.79, 0.25], [6.94, 5.28, 9.92], [8.2, 5.56, 6.91], [3.78, 4.56, 2.83], [4.17, 7.17, 9.88], [1.49, 10.67, 2.43], [10.59, 0.74, 0.03]], "Zn": [[7.06, 1.32, 6.14], [1.94, 4.47, 3.11], [2.8, 0.93, 1.54], [7.9, 1.75, 2.47], [4.86, 0.85, 3.89], [4.32, 0.3, 6.82], [5.05, 5.46, 9.71], [5.8, 8.84, 4.94], [1.07, 8.57, 2.05], [10.43, 2.11, 4.03], [7.07, 3.45, 4.15], [4.37, 1.22, 9.5], [7.28, 7.26, 2.61], [8.5, 10.06, 4.42]]}}, "density": {"method": "The volume that VASP's r²SCAN+rVV10 gave after the learned potential's quench.", "known_error": "It was 4% from the measured density (root mean square) in 45 oxide glasses and dense films.", "g_per_cm3": 5.23}, "thermal_conductivity": {"method": "Calculated by the harmonic theory of Allen and Feldman, in r²SCAN+rVV10 without spin, by our plane-wave PAW DFT code. That relaxed the cell's atoms again at its volume, to 0.003 eV/Å, and found its force constants by perturbation theory, at 500 eV and Γ. They were interpolated to 4×4×4 wavevectors, with the long-ranged forces of the Born charges. A mode's diffusivity sums its couplings to the others by the heat flux, and we gave that sum's delta function a Gaussian's standard deviation of 1.1 meV, which is four spacings of the lower half of the modes. The modes have Bose–Einstein statistics, and the structure is frozen at every temperature. Anharmonicity, the long free paths of sound waves, any electrons' heat and a film's interfaces are left out.", "known_error": "It usually reads low, and it failed its check on films. For about 55 bulk oxide glasses at room temperature, it gave a median 0.8 of the measured value, and 0.65 to 1.1 for eight in ten. About a quarter of those were measured as diffusivities, which we multiplied by our own heat capacities. For 19 oxide and nitride films the median was 0.8 too, but that range was 0.5 to 1.6, and it predicted the changes between one laboratory's films no better than assuming none. In–Zn and In–Ga–Zn oxides read 0.45 to 0.75, and no oxide of Hf or Zr could be checked. Other temperatures are nearly unchecked, and the cold values can be much lower still, as Si₃N₄'s was at 100 K.", "at_300_k_w_per_m_k": 0.691, "along_x_y_and_z_at_300_k_w_per_m_k": [0.748, 0.676, 0.649], "by_temperature_w_per_m_k": {"100 K": 0.404, "150 K": 0.521, "200 K": 0.599, "250 K": 0.653, "300 K": 0.691, "400 K": 0.74, "500 K": 0.766, "600 K": 0.783}}, "dielectric_response": {"method": "Perturbation theory in r²SCAN+rVV10 by our DFT code, on a shifted 2×2×2 mesh, with the ions' part from the harmonic modes at Γ. One soft mode can dominate that part in a cell.", "known_error": "These weren't themselves checked against measurements. In 356 oxide cells both constants were a median 2% above those of a method in VASP, whose static constant erred by about 25% against measured oxides. That one was 1.6 to 1.8 times too high for five of nine films with much La or Zr, and only 0.4 to 0.6 of the four highest measured constants, those of Nb₂O₅, SrTa₂O₆, LaLuO₃ and a bismuth borate.", "electronic_dielectric_constant": 3.66, "static_dielectric_constant": 10.8, "mean_born_charges_e": {"Al": 2.71, "Ga": 2.76, "In": 3.16, "O": -1.96, "Zn": 2.08}}, "run_times": ["r²SCAN+rVV10 relaxation, perturbation theory with a field and Allen–Feldman sums in our DFT code (98 atoms): 625 s on 16 vCPUs (AMD EPYC)."]}